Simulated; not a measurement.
{"formula": "Sr2YSbO6", "space_group": "R-3", "property": "dielectric response", "method": {"name": "r²SCAN perturbation theory, at 0 K", "program": "dft", "known_error": "In our tests against measurements, in r²SCAN, electronic permittivities of main-group and closed-shell compounds were typically 4% too high (65 crystals), and static ones from 20 to 40 were 16% off (20, mostly measured at room temperature)."}, "notes": ["The indices and the reflectance, at normal incidence, hold well below the gap and above the vibrations, and the polarisability is by Clausius and Mossotti's relation. A single permittivity is a mean over directions, and the single index and the reflectance follow from the mean electronic permittivity. The principal indices are listed lowest first, and the birefringence is their spread.", "Tensors have x along a and y in the plane of a and b, and a Born tensor is that of the atom at its site's listed position, with a row for each direction of the field.", "The listed frequencies are harmonic, at Γ and transverse, with each degenerate set given once. Stability away from Γ wasn't calculated.", "The values leave out spin–orbit coupling.", "The remaining notes are on the crystal's structure and ground state.", "The gap in r²SCAN is typically 20 to 30% too narrow, by our tests."], "caution": "The crystal's structure or ground state is in some doubt; see the notes after the results.", "structure": {"cell": {"a": 5.874, "c": 14.157}, "sites": [["Sr", "6c", 0, 0, 0.254], ["Y", "3a", 0, 0, 0], ["Sb", "3b", 0, 0, 0.5], ["O", "18f", 0.0233, 0.4427, 0.2471]], "relaxed_in": "r²SCAN", "starting_structure": "a calculated one from the Alexandria database"}, "values": {"static_permittivity": 22.7, "electronic_permittivity": 3.7, "ionic_permittivity": 19.0, "refractive_index": 1.92, "principal_refractive_indices": [1.905, 1.932, 1.932], "birefringence": 0.026, "reflectance_below_the_gap": 0.1, "electronic_polarisability_Å3_per_formula_unit": 15.9, "static_permittivity_tensor": [[15.6, 0, 0], [0, 15.6, 0], [0, 0, 36.8]], "electronic_permittivity_tensor": [[3.73, 0, 0], [0, 3.73, 0], [0, 0, 3.63]], "born_charges_e": [{"site": "Sr", "mean": 2.48, "tensor": [[2.53, 0.01, 0], [-0.01, 2.53, 0], [0, 0, 2.38]]}, {"site": "Y", "mean": 4.07, "tensor": [[4.19, -0.3, 0], [0.3, 4.19, 0], [0, 0, 3.84]]}, {"site": "Sb", "mean": 4.83, "tensor": [[4.81, 0.2, 0], [-0.2, 4.81, 0], [0, 0, 4.88]]}, {"site": "O", "mean": -2.31, "tensor": [[-2.52, -0.37, 0.55], [-0.4, -2.17, 0.37], [0.61, 0.35, -2.24]]}], "infrared_active_frequencies_cm-1": [81, 141, 224, 227, 250, 320, 330, 351, 611, 628], "permittivity_that_each_adds": [9.08, 3.24, 1.0, 1.07, 1.35, 0.56, 0.01, 1.77, 0.33, 0.57], "other_optical_frequencies_cm-1": [37, 93, 164, 241, 372, 410, 576, 757], "highest_polar_longitudinal_frequency_cm-1": 733}, "measured": ["Measured on Sr2YSbO6 (tetragonal): static permittivity 10.9 (at 1 MHz)."], "ground_state": {"method": "r²SCAN", "program": "dft", "energy_above_hull_meV_per_atom": 7, "magnetic_order": "none"}, "notes_on_the_results": {"notes": ["Of the 19.0 that the ions add to the mean permittivity, 9.08 comes from the vibration at 81 cm⁻¹ (kinetic energy 59% Sr, 28% O and 10% Sb), 3.24 from that at 141 cm⁻¹ (53% Sr, 28% O and 14% Sb) and 1.77 from that at 351 cm⁻¹ (55% O and 38% Sb). The polar vibrations' mean frequency, weighted by what each adds and taken over inverse squares, is 108 cm⁻¹.", "The lowest optical vibration's kinetic energy is 80% O and 20% Sr, and the highest one's 100% O.", "The structure's symmetry forbids piezoelectricity.", "The remaining notes are on the crystal's structure and ground state.", "The crystal lies 7 meV per atom above another structure of this formula, one from the Materials Project in space group P2_1/c."]}, "run_times": {"this_property": ["r²SCAN DFPT Γ-point phonons, permittivity and Born charges with their ground state (10 atoms, 4×4×4 k-mesh, further k-points of its own for the field's response): 20 s on 16 vCPUs (Intel Xeon)."]}}